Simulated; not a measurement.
{"formula": "Bi6GeTe10", "space_group": "R-3m", "property": "lattice thermal conductivity", "of": {"temperature_K": 300}, "method": {"name": "the phonons' Boltzmann equation with three-phonon, four-phonon and isotope scattering, and wave-like tunnelling between branches, on forces from r²SCAN+rVV10", "program": "The DFT code, phono3py 4.13 and FourPhonon 1.3, with our own scripts for the force constants", "known_error": "Our test against measurement left out runs that failed such a check."}, "notes": ["Those differ slightly, which adds to the error of any difference between the runs, and can by itself fail a check.", "The crystal is taken as perfectly ordered, and any mixing of its elements on one kind of site, as in a solid solution, would usually lower the conductivity, and greatly if their masses differ widely.", "An element's sites are numbered in the order in which the structure lists them.", "Wavevectors q are in the reciprocal axes of the conventional cell.", "The vibrations are calculated without spin–orbit coupling, which can shift them with such heavy atoms.", "The remaining notes are on the crystal's structure and ground state.", "Without spin–orbit coupling, the gap in r²SCAN+rVV10 of a compound of Pb, Bi or Po can be far wider than the real one, as it is in PbTe and Bi₂Te₃.", "With spin–orbit coupling a gap in r²SCAN+rVV10 is usually too narrow, so it needn't be nearer the real one than the gap without."], "caution": "Some of these results are doubtful; see the notes after them.", "values": {"conductivity_W_per_m_K": null}, "structure": {"cell": {"a": 4.37, "c": 104.72}, "sites": [["Bi", "6c", 0, 0, 0.2365], ["Bi", "6c", 0, 0, 0.2979], ["Bi", "6c", 0, 0, 0.4693], ["Ge", "3a", 0, 0, 0], ["Te", "6c", 0, 0, 0.0519], ["Te", "6c", 0, 0, 0.1164], ["Te", "6c", 0, 0, 0.1809], ["Te", "6c", 0, 0, 0.349], ["Te", "6c", 0, 0, 0.4137]], "relaxed_in": "r²SCAN+rVV10", "starting_structure": "a guess, made by putting other elements into another crystal's structure, and relaxing or resizing it with learned potentials"}, "ground_state": {"method": "r²SCAN+rVV10", "program": "dft", "energy_above_hull_meV_per_atom": 7, "magnetic_order": "none"}, "notes_on_the_results": {"notes": ["The conductivity isn't settled, since much of the heat would pass by tunnelling between modes, which this method overestimates in a crystal of weakly bound layers, chains or molecules.", "The solution itself came to 0.84 W/(m K), as a mean over directions. That and the figures below may be far off, and count as no values. The force constants were fitted to the forces in 82 randomly displaced supercells, with Born charges found by perturbation theory with r²SCAN.", "By direction, the solution came to 1.03 W/(m K) in the plane of a and b, and 0.47 along c. The lowest isn't settled, since much of it is tunnelling between modes, which this method overestimates across weakly bound layers or chains.", "The heat capacity is 1.20 MJ/(m³ K). In displacements as large as classical thermal motion's, the cubic forces are 22% of the harmonic ones. The strongest bonds set that figure, which says little of a loosely held atom. Over all the modes, most of which carry little heat, the phonons' widths are on average 6.7% of their frequencies. Four-phonon collisions make 13% of the scattering of those that carry the heat.", "Half of the heat is carried by phonons below 31 cm⁻¹, and nine tenths below 94, in a spectrum that reaches 152. Half is carried by free paths of over 10 nm, in modes that hold 1.9% of the heat capacity. Half is carried by phonons that are faster than 1.1 km/s, and half by those that live longer than 7.4 ps. These medians follow whichever modes still carry the heat, so more scattering can raise them.", "By frequency, in steps of 20 cm⁻¹ from zero, the shares of the heat are 31, 37, 13, 4, 6, 4 and 5%. By branch, counted from the lowest at each wavevector, the first 6 carry 14, 8, 13, 6, 6 and 6%, and the other 45 together 46%.", "These are the 8 modes with the largest shares of the heat on this mesh of 441 wavevectors, each with its number of equivalent wavevectors, its frequency, speed and lifetime, and their joint share: branch 3 at q = (0, 0, 1/3), ×2, 2 cm⁻¹, 2.2 km/s, 1,800 ps, 5.1%; branch 1 at q = (0, 1/7, 4/3), ×6, 18 cm⁻¹, 1.5 km/s, 19 ps, 1.6%; branch 4 at q = (1/7, 0, 0), ×6, 20 cm⁻¹, 1.6 km/s, 13 ps, 1.5%; branch 4 at q = (0, 1/7, 1/3), ×6, 20 cm⁻¹, 1.7 km/s, 12 ps, 1.5%; branch 3 at q = (0, 0, 2/3), ×2, 5 cm⁻¹, 2.1 km/s, 500 ps, 1.5%; branch 1 at q = (0, 1/7, 1), ×6, 18 cm⁻¹, 1.5 km/s, 16 ps, 1.4%; branch 1 at q = (0, 0, 1/3), ×2, 2 cm⁻¹, 1.6 km/s, 830 ps, 1.4%; branch 2 at q = (0, 0, 1/3), ×2, 2 cm⁻¹, 1.6 km/s, 830 ps, 1.4%. The modes nearest Γ also stand for the longer waves that the mesh misses, so their shares, and those of the lowest frequencies, depend on the mesh.", "It would be 14% higher without four-phonon scattering, the same with one isotope of each element, and 1% lower by relaxation times, which treat every collision as resisting the flow. Tunnelling between modes gives 31% of it, or 0.26 W/(m K), which is left out of the shares of the heat above. Our own correction for the longest sound waves, which phono3py's mesh samples poorly, has taken 37% off the conductivity. In grains of 100 nm, whose walls scatter every phonon, it is 0.76 W/(m K), or 90% as much. Of the heat in those grains, tunnelling aside, half is carried below 33 cm⁻¹ and nine tenths below 103, and the lowest three branches carry 31%. Tunnelling isn't calculated again for the mean values without four-phonon scattering, with one isotope of each element and in grains, but is held at 0.26 W/(m K).", "By the fitted force constants, the lowest optical mode at Γ is 11 cm⁻¹, moving the atoms mostly perpendicular to c, with 56% of its kinetic energy on Bi (35% on Bi2 and 12% on Bi3), 33% on Te and 11% on Ge; and the lowest mode of the waves that double the cell, at q = (0, 0, 3/2), is 7 cm⁻¹, moving the atoms mostly perpendicular to c, with 49% of its kinetic energy on Bi (39% on Bi2) and 42% on Te (18% on Te1 and 16% on Te4). Under 40 cm⁻¹ the fit can be off by tens of cm⁻¹, and can hide a weak instability.", "At 300 K its phonons are strongly damped. Heat then also shifts their frequencies, which is left out, and can change the value by a third or more.", "In its harmonic spectrum, by frozen waves, a mode at Γ or on the zone's boundary is too soft, beside the calculation's noise, to be sure of its frequency or that it's real."]}, "run_times": {"this_property": ["Drawing of randomly displaced supercells: 2 s on 4 vCPUs (Intel Xeon).", "r²SCAN+rVV10 single point, 86 runs: from 21 s (51 atoms, 8 k-points) to 2.2 min (85 atoms, 12 k-points) on 16 vCPUs (AMD EPYC), summing to 61 min.", "r²SCAN DFPT permittivity and Born charges with their ground state (17 atoms, 100 k-points, 240-point k-mesh for the field's response in a reduced basis): 20 min on 16 vCPUs (AMD EPYC).", "r²SCAN DFPT permittivity and Born charges with their ground state (17 atoms, 361 k-points, further k-points of its own for the field's response): 9.4 min on 16 vCPUs (AMD EPYC).", "phono3py and FourPhonon, phonon Boltzmann transport with three-phonon scattering and randomly sampled four-phonon processes, after a fit of force constants to given forces (17 atoms, 441 three-phonon q-points): 4.8 min on 16 vCPUs (Intel Xeon).", "Together these used 25 vCPU-hours."]}}